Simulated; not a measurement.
{"formula": "BaLa2(Te3O8)(TeO3)2", "space_group": "C2/c", "property": "dielectric response", "method": {"name": "r²SCAN perturbation theory, at 0 K", "program": "dft", "known_error": "In our tests against measurements, in r²SCAN, electronic permittivities of main-group and closed-shell compounds were typically 4% too high (65 crystals), and static ones from 20 to 40 were 16% off (20, mostly measured at room temperature)."}, "notes": ["The indices and the reflectance, at normal incidence, hold well below the gap and above the vibrations, and the polarisability is by Clausius and Mossotti's relation. A single permittivity is a mean over directions, and the single index and the reflectance follow from the mean electronic permittivity. The principal indices are listed lowest first, and the birefringence is their spread.", "Tensors have x along a and y in the plane of a and b, and a Born tensor is that of the atom at its site's listed position, with a row for each direction of the field. An element's sites are numbered in the structure's order.", "The listed frequencies are harmonic, at Γ and transverse, with each degenerate set given once. Stability away from Γ wasn't calculated.", "The values leave out spin–orbit coupling.", "The remaining notes are on the crystal's structure and ground state.", "The gap in r²SCAN is typically 20 to 30% too narrow, by our tests."], "values": {"static_permittivity": 20.5, "electronic_permittivity": 4.04, "ionic_permittivity": 16.4, "refractive_index": 2.01, "principal_refractive_indices": [1.955, 1.999, 2.072], "birefringence": 0.118, "reflectance_below_the_gap": 0.112, "electronic_polarisability_Å3_per_formula_unit": 44.1, "static_permittivity_tensor": [[12.2, 0, 2.2], [0, 27.1, 0], [2.2, 0, 22.1]], "electronic_permittivity_tensor": [[3.83, 0, -0.06], [0, 4.0, 0], [-0.06, 0, 4.29]], "born_charges_e": [{"site": "Ba", "mean": 2.8, "tensor": [[2.96, 0.18, 0.08], [0, 2.85, 0.01], [0.29, 0.05, 2.58]]}, {"site": "La", "mean": 4.6, "tensor": [[4.72, 0.36, -0.29], [-0.25, 4.33, -0.09], [-0.16, 0.02, 4.74]]}, {"site": "Te1", "mean": 4.01, "tensor": [[3.51, 0, -0.32], [0, 2.26, 0], [0.51, 0, 6.27]]}, {"site": "Te2", "mean": 3.41, "tensor": [[2.81, -0.81, 0.35], [-0.99, 3.43, -0.42], [-0.09, -0.2, 3.98]]}, {"site": "Te3", "mean": 3.29, "tensor": [[2.82, 0.16, -0.39], [0.21, 3.52, 0.2], [-0.49, 0.26, 3.52]]}, {"site": "O1", "mean": -2.06, "tensor": [[-2.59, 0.92, 0.41], [0.53, -1.88, 0.09], [0.51, -0.13, -1.72]]}, {"site": "O2", "mean": -2.12, "tensor": [[-1.66, -0.43, -0.31], [0.1, -2.91, 0.56], [-0.33, 0.72, -1.79]]}, {"site": "O3", "mean": -2.18, "tensor": [[-1.5, -0.06, -0.07], [-0.03, -1.07, -0.06], [0.25, 0.49, -3.97]]}, {"site": "O4", "mean": -2.13, "tensor": [[-2.27, 0.42, -0.37], [0.82, -2.05, 0.72], [-0.56, 0.55, -2.08]]}, {"site": "O5", "mean": -1.94, "tensor": [[-1.18, 0, 0.86], [0.03, -1.09, 0.14], [0.15, 0.08, -3.56]]}, {"site": "O6", "mean": -2.13, "tensor": [[-2.2, -0.36, 0.01], [-0.87, -2.5, 0.36], [0.15, 0.54, -1.69]]}, {"site": "O7", "mean": -2.13, "tensor": [[-2.19, 0.22, -0.07], [0.63, -2.34, -0.23], [0.16, -0.49, -1.86]]}], "infrared_active_frequencies_cm-1": [37, 37, 48, 54, 59, 75, 78, 79, 81, 84, 89, 94, 107, 109, 109, 119, 121, 129, 136, 136, 137, 143, 148, 155, 166, 168, 175, 178, 190, 190, 196, 212, 225, 228, 244, 250, 253, 275, 277, 298, 308, 318, 321, 343, 363, 369, 372, 379, 390, 403, 424, 424, 601, 609, 632, 652, 657, 669, 677, 705, 711, 748, 749, 758, 771, 810], "permittivity_that_each_adds": [0.63, 5.51, 0.04, 0.02, 0.77, 0.01, 0.19, 0.26, 0.1, 0.0, 0.63, 0.17, 0.09, 0.19, 0.15, 0.01, 0.04, 0.04, 0.61, 0.49, 1.25, 0.04, 0.61, 0.01, 0.16, 0.01, 0.3, 0.07, 0.0, 0.03, 0.27, 0.13, 0.19, 0.66, 0.48, 0.35, 0.01, 0.05, 0.0, 0.0, 0.22, 0.03, 0.08, 0.05, 0.01, 0.06, 0.12, 0.0, 0.03, 0.31, 0.0, 0.01, 0.19, 0.21, 0.0, 0.22, 0.0, 0.1, 0.02, 0.02, 0.04, 0.02, 0.01, 0.0, 0.09, 0.0], "other_optical_frequencies_cm-1": [50, 61, 72, 75, 76, 84, 88, 91, 93, 94, 112, 114, 120, 120, 124, 137, 141, 152, 153, 154, 160, 171, 175, 177, 177, 204, 213, 223, 228, 231, 236, 243, 254, 270, 280, 291, 291, 321, 324, 330, 364, 369, 378, 392, 397, 408, 413, 450, 453, 608, 611, 634, 636, 667, 673, 693, 699, 706, 744, 751, 757, 773, 776], "highest_polar_longitudinal_frequency_cm-1": 815}, "structure": {"cell": {"a": 19.132, "b": 6.056, "c": 13.326, "beta": 107.97}, "sites": [["Ba", "4c", 0.25, 0.25, 0], ["La", "8f", 0.1746, 0.2251, 0.6692], ["Te", "4e", 0, 0.7063, 0.25], ["Te", "8f", 0.0541, 0.2521, 0.03], ["Te", "8f", 0.1423, 0.2455, 0.3397], ["O", "8f", 0.0599, 0.0987, 0.7071], ["O", "8f", 0.0647, 0.4639, 0.587], ["O", "8f", 0.0819, 0.2891, 0.9052], ["O", "8f", 0.1489, 0.1621, 0.1087], ["O", "8f", 0.1683, 0.2405, 0.4857], ["O", "8f", 0.2015, 0.4836, 0.3202], ["O", "8f", 0.2118, 0.0307, 0.3291]], "relaxed_in": "r²SCAN", "starting_structure": "a calculated one from the Materials Project"}, "ground_state": {"method": "r²SCAN", "program": "dft", "energy_above_hull_meV_per_atom": 0, "magnetic_order": "none"}, "notes_on_the_results": {"notes": ["Of the 16.4 that the ions add to the mean permittivity, 5.51 comes from the vibration at 37 cm⁻¹ (kinetic energy 63% Ba and 30% O). The lowest vibration that adds 0.1 or more is at 37 cm⁻¹ (66% Ba and 25% O), and adds 0.63. The polar vibrations' mean frequency, weighted by what each adds and taken over inverse squares, is 56 cm⁻¹.", "The lowest optical vibration's kinetic energy is 66% Ba and 25% O, and the highest one's 91% O.", "The structure's symmetry forbids piezoelectricity."]}, "run_times": {"this_property": ["r²SCAN DFPT Γ-point phonons, permittivity and Born charges with their ground state (44 atoms, 16 k-points, further k-points of its own for the field's response): 10 s on one H100 GPU."]}}